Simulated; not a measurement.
{"subject": "Diffusion of H as an interstitial, at charge 0, along the Σ3 (112)[1-10] symmetric tilt boundary of Si (diamond)", "series": ["Interstitials diffusing along the Σ3 (112)[1-10] symmetric tilt boundary of Si (diamond), in which the moving element or its charge changes", "Diffusion of H as an interstitial, at charge 0, along grain boundaries of Si (diamond), in which the boundary changes"], "method": "Plane-wave PAW r²SCAN, at a cutoff of 510 eV, with no spin–orbit coupling, zero-point energy, tunnelling or entropy. The periodic cell has 224 sites and one defect, 10.2 Å from its images. Its size is fixed, as are the atoms at its second boundary, 15.9 Å away. The perfect crystal's cell has 216 sites, and meshes that are about as dense. A learned potential proposed the defect's forms and the hops between them, some of several atoms at once, within about 4.5 Å of the boundary. An optimiser of ours then relaxed on r²SCAN's forces the forms that might be lowest, and the forms and saddles of the lowest routes, aiming at 0.03 eV/Å, on 3 k-points and with a Gaussian smearing of 0.01 eV. Hops in which atoms pass from site to site in a ring round the cell were left out. Each relaxed hop was traced from end to end, in steps that move no atom by more than about 0.7 Å, so a short one may have no points but its ends and its top. No frequencies were calculated. Each energy is a single point on 3 k-points, with a search for lower electronic states, extrapolated from a smearing of 0.01 eV. In the hybrids that search is the program's lighter one. The other methods are such single points on r²SCAN's deciding structures, on 3 k-points, scaled to their own volume of Si: HSE06 (480 eV, lengths × 0.999), DD-PBE0 (480 eV, lengths × 1.0024) and PBEsol (480 eV, lengths × 0.9978). Lengths, charges and moments are r²SCAN's. DD-PBE0 is a dielectric-dependent hybrid, whose share of exact exchange, 0.085, is one over r²SCAN's electronic permittivity of the host. Levels are means over the k-points, counted from the perfect crystal's valence edge. One with little share near the defect is the host's. A route is a chain of hops that carries H on without end, at least partly along the named direction, and its migration barrier is its highest point over that defect's lowest form. Each migration barrier counts from the lowest state in its own cell, so where the boundary binds the mover it can have a higher one than the crystal and still carry more.", "known_errors": "In random cases with a gap, a second search, twice as hard and on another potential, changed the easiest direction's value by 0.14 eV on average (10% of the mean value), and by over 0.1 eV in 2 of 12, and the other direction's by 0.05 eV on average (3% of the mean value), and by over 0.1 eV in 1 of 10. In tests, mostly of metals' grain boundaries, a new search in a cell of about twice the area changed the easiest direction's value by 0.15 eV on average (8% of the mean value), and by over 0.1 eV in 7 of 12, and the other direction's by 0.13 eV on average (6% of the mean value), and by over 0.1 eV in 3 of 11. One ordered boundary or interface at 0 K isn't a real one, which is more disordered and has many routes.", "lab_check": "Too few measurements could be compared to pass or fail our migration barriers in semiconductors. The mean error of r²SCAN was 1.39 eV for 5 activation energies of guests in polycrystalline Si, two of them of one guest (51% of their size, with 4 of ours too low). A dopant's measured one includes the cost of forming the defect that carries it, which a migration barrier doesn't. Counted instead from the dopant on its site, as we did only afterwards, As's two values are 30 and 33% too low.", "clean_boundary": {"method": "r²SCAN", "crystal": "diamond", "sigma": 3, "disorientation_deg": 60.0, "energy_J_m2": 0.426, "excess_volume_A": 0.39, "work_of_separation_J_m2": 2.94, "roomiest_hole_radius_A": 3.09, "roomiest_hole_radius_in_the_bulk_A": 2.36, "repeat_in_coincidence_cells": 2, "found_by": "A search of 14,208 trials on interatomic potentials, ranked by the learned PET-MAD, varied the grains' slide, the boundary's number of atoms and its repeat, at the crystal's composition. r²SCAN relaxed the lowest candidates, and this is the lowest of those that ended soundly, or the simplest that ties with it.", "potential's_drop_across_each_grain_of_this_cell_V": 0.13}, "gap_of_the_perfect_crystal_eV": {"r²SCAN": 0.77, "HSE06": 1.14, "DD-PBE0": 0.99, "PBEsol": 0.47}, "doubts": ["Some of these results are doubtful; see the notes after them."], "in_the_perfect_crystal": [{"defect": "H as an interstitial", "searched": {"PET-MAD": {"starts": 51, "forms": 2, "paths": 10}, "r²SCAN": {"forms": 1, "paths": 1}}, "forms": [{"form": "A", "H": {"neighbours_A": {"Si": [1.62, 1.62]}, "next_atom_beyond_those_A": 3.05, "Voronoi_volume_A3": 18.7, "moment_muB": 0.02}, "levels": {"r²SCAN": {"highest_filled": {"eV": 0.7, "share_near_the_defect": 0.43}, "lowest_empty": {"eV": 0.92, "share_near_the_defect": 0.15}, "cell_moment_muB": 1.0}, "HSE06": {"highest_filled": {"eV": 0.96, "share_near_the_defect": 0.46}, "lowest_empty": {"eV": 1.29, "share_near_the_defect": 0.14}, "cell_moment_muB": 1.0}}, "over_the_lowest_form_eV": {"r²SCAN": 0.0}}], "main_hops": [{"hop": 1, "between_forms": ["A", "A"], "atoms_that_move_A": [["H", 1.93]], "H_at_the_top": {"neighbours_A": {"Si": [1.65, 1.65]}, "next_atom_beyond_those_A": 2.4, "Voronoi_volume_A3": 14.8, "Bader_charge_e": -0.8, "moment_muB": 0.03}, "levels": {"r²SCAN": {"highest_filled": {"eV": 0.89, "share_near_the_defect": 0.2}, "lowest_empty": {"eV": 0.95, "share_near_the_defect": 0.1}, "cell_moment_muB": 0.47}, "HSE06": {"highest_filled": {"eV": 1.07, "share_near_the_defect": 0.43}, "lowest_empty": {"eV": 1.29, "share_near_the_defect": 0.13}, "cell_moment_muB": 1.0}}, "top_over_its_two_ends_eV": {"r²SCAN": [0.39, 0.39]}, "top_over_the_lowest_form_eV": {"r²SCAN": 0.39}}], "lowest_route_in_any_direction": {"hops_in_a_repeat": 2, "repeat_A": 3.85, "highest_hop": 1, "migration_barrier_eV": {"r²SCAN": 0.39, "HSE06": 0.4, "DD-PBE0": 0.39, "PBEsol": 0.23}}}], "at_the_boundary": [{"defect": "H as an interstitial", "searched": {"PET-MAD": {"starts": 242, "forms": 127, "paths": 663}, "r²SCAN": {"forms": 61, "paths": 42, "further_tops_looked_at": 70}}, "forms": [{"form": "A", "H": {"height_A": 1.98, "neighbours_A": {"Si": [1.51]}, "next_atom_beyond_those_A": 2.76, "Voronoi_volume_A3": 21.7, "moment_muB": 0.01}, "host_atoms_well_off_their_sites": 1, "levels": {"r²SCAN": {"highest_filled": {"eV": -0.26, "share_near_the_defect": 0.06}, "lowest_empty": {"eV": 0.75, "share_near_the_defect": 0.09}, "cell_moment_muB": 1.0}, "HSE06": {"highest_filled": {"eV": -0.21, "share_near_the_defect": 0.07}, "lowest_empty": {"eV": 1.11, "share_near_the_defect": 0.09}, "cell_moment_muB": 1.0}}, "over_the_lowest_form_eV": {"r²SCAN": 0.0}}, {"form": "B", "H": {"height_A": 1.6, "neighbours_A": {"Si": [1.51]}, "next_atom_beyond_those_A": 2.75, "Voronoi_volume_A3": 21.1, "moment_muB": 0.01}, "host_atoms_well_off_their_sites": 1, "levels": {"r²SCAN": {"highest_filled": {"eV": -0.23, "share_near_the_defect": 0.07}, "lowest_empty": {"eV": 0.73, "share_near_the_defect": 0.08}, "cell_moment_muB": 1.0}, "HSE06": {"highest_filled": {"eV": -0.18, "share_near_the_defect": 0.07}, "lowest_empty": {"eV": 1.1, "share_near_the_defect": 0.09}, "cell_moment_muB": 1.0}}, "over_the_lowest_form_eV": {"r²SCAN": 0.03}}, {"form": "C", "H": {"height_A": 2.0, "neighbours_A": {"Si": [1.54]}, "next_atom_beyond_those_A": 2.14, "Voronoi_volume_A3": 18.9, "moment_muB": 0.02}, "host_atoms_well_off_their_sites": 1, "levels": {"r²SCAN": {"highest_filled": {"eV": 0.16, "share_near_the_defect": 0.61}, "lowest_empty": {"eV": 1.01, "share_near_the_defect": 0.4}, "cell_moment_muB": 1.0}}, "over_the_lowest_form_eV": {"r²SCAN": 0.09}}, {"form": "D", "H": {"height_A": 1.67, "neighbours_A": {"Si": [1.54, 2.14]}, "next_atom_beyond_those_A": 2.98, "Voronoi_volume_A3": 18.5, "moment_muB": 0.02}, "host_atoms_well_off_their_sites": 1, "levels": {"r²SCAN": {"highest_filled": {"eV": 0.18, "share_near_the_defect": 0.59}, "lowest_empty": {"eV": 1.0, "share_near_the_defect": 0.38}, "cell_moment_muB": 1.0}}, "over_the_lowest_form_eV": {"r²SCAN": 0.13}}, {"form": "E", "H": {"height_A": 0.58, "neighbours_A": {"Si": [1.53]}, "next_atom_beyond_those_A": 2.81, "Voronoi_volume_A3": 22.6, "moment_muB": 0.04}, "levels": {"r²SCAN": {"highest_filled": {"eV": -0.22, "share_near_the_defect": 0.14}, "lowest_empty": {"eV": 0.54, "share_near_the_defect": 0.2}, "cell_moment_muB": 1.0}}, "over_the_lowest_form_eV": {"r²SCAN": 0.44}}, {"form": "F", "H": {"height_A": 0.57, "neighbours_A": {"Si": [1.53]}, "next_atom_beyond_those_A": 2.8, "Voronoi_volume_A3": 22.5, "moment_muB": 0.04}, "levels": {"r²SCAN": {"highest_filled": {"eV": -0.22, "share_near_the_defect": 0.13}, "lowest_empty": {"eV": 0.53, "share_near_the_defect": 0.19}, "cell_moment_muB": 1.0}}, "over_the_lowest_form_eV": {"r²SCAN": 0.44}}, {"form": "G", "H": {"height_A": 0.78, "neighbours_A": {"Si": [1.63, 1.7]}, "next_atom_beyond_those_A": 2.97, "Voronoi_volume_A3": 22.6, "moment_muB": 0.03}, "levels": {"r²SCAN": {"highest_filled": {"eV": 0.67, "share_near_the_defect": 0.51}, "lowest_empty": {"eV": 1.03, "share_near_the_defect": 0.16}, "cell_moment_muB": 1.0}}, "over_the_lowest_form_eV": {"r²SCAN": 0.5}}, {"form": "H", "H": {"height_A": 0.18, "neighbours_A": {"Si": [1.59]}, "next_atom_beyond_those_A": 2.52, "Voronoi_volume_A3": 16.3, "moment_muB": 0.12}, "levels": {"r²SCAN": {"highest_filled": {"eV": -0.21, "share_near_the_defect": 0.28}, "lowest_empty": {"eV": 0.27, "share_near_the_defect": 0.39}, "cell_moment_muB": 1.0}}, "over_the_lowest_form_eV": {"r²SCAN": 0.53}}, {"form": "I", "H": {"height_A": 0.18, "neighbours_A": {"Si": [1.59]}, "next_atom_beyond_those_A": 2.51, "Voronoi_volume_A3": 16.3, "moment_muB": 0.12}, "levels": {"r²SCAN": {"highest_filled": {"eV": -0.22, "share_near_the_defect": 0.27}, "lowest_empty": {"eV": 0.26, "share_near_the_defect": 0.38}, "cell_moment_muB": 1.0}}, "over_the_lowest_form_eV": {"r²SCAN": 0.54}}, {"form": "J", "H": {"height_A": 0.52, "neighbours_A": {"Si": [1.58, 1.72]}, "next_atom_beyond_those_A": 2.94, "Voronoi_volume_A3": 18.2, "moment_muB": 0.02}, "levels": {"r²SCAN": {"highest_filled": {"eV": 0.6, "share_near_the_defect": 0.51}, "lowest_empty": {"eV": 1.01, "share_near_the_defect": 0.26}, "cell_moment_muB": 1.0}}, "over_the_lowest_form_eV": {"r²SCAN": 0.54}}, {"form": "K", "H": {"height_A": 1.5, "neighbours_A": {"Si": [1.63, 1.66]}, "next_atom_beyond_those_A": 2.98, "Voronoi_volume_A3": 22.6, "moment_muB": 0.03}, "levels": {"r²SCAN": {"highest_filled": {"eV": 0.71, "share_near_the_defect": 0.43}, "lowest_empty": {"eV": 1.03, "share_near_the_defect": 0.16}, "cell_moment_muB": 1.0}}, "over_the_lowest_form_eV": {"r²SCAN": 0.57}}, {"form": "L", "H": {"height_A": 1.51, "neighbours_A": {"Si": [1.63, 1.66]}, "next_atom_beyond_those_A": 2.98, "Voronoi_volume_A3": 22.5, "moment_muB": 0.03}, "levels": {"r²SCAN": {"highest_filled": {"eV": 0.74, "share_near_the_defect": 0.45}, "lowest_empty": {"eV": 1.05, "share_near_the_defect": 0.14}, "cell_moment_muB": 1.0}}, "over_the_lowest_form_eV": {"r²SCAN": 0.6}}, {"form": "M", "H": {"height_A": 1.83, "neighbours_A": {"Si": [1.58]}, "next_atom_beyond_those_A": 2.43, "Voronoi_volume_A3": 18.8, "moment_muB": 0.14}, "levels": {"r²SCAN": {"highest_filled": {"eV": -0.31, "share_near_the_defect": 0.25}, "lowest_empty": {"eV": 0.2, "share_near_the_defect": 0.44}, "cell_moment_muB": 1.0}}, "over_the_lowest_form_eV": {"r²SCAN": 0.61}}, {"form": "N", "H": {"height_A": 0.2, "neighbours_A": {"Si": [1.59, 1.72]}, "next_atom_beyond_those_A": 3.02, "Voronoi_volume_A3": 24.8, "moment_muB": 0.03}, "levels": {"r²SCAN": {"highest_filled": {"eV": 0.66, "share_near_the_defect": 0.45}, "lowest_empty": {"eV": 1.07, "share_near_the_defect": 0.08}, "cell_moment_muB": 1.0}}, "over_the_lowest_form_eV": {"r²SCAN": 0.62}}, {"form": "O", "H": {"height_A": 0.88, "neighbours_A": {"Si": [1.6]}, "next_atom_beyond_those_A": 2.45, "Voronoi_volume_A3": 14.6, "moment_muB": 0.12}, "levels": {"r²SCAN": {"highest_filled": {"eV": -0.13, "share_near_the_defect": 0.3}, "lowest_empty": {"eV": 0.38, "share_near_the_defect": 0.38}, "cell_moment_muB": 1.0}}, "over_the_lowest_form_eV": {"r²SCAN": 0.64}}, {"form": "P", "H": {"height_A": 1.57, "neighbours_A": {"Si": [1.6]}, "next_atom_beyond_those_A": 2.42, "Voronoi_volume_A3": 14.7, "moment_muB": 0.13}, "levels": {"r²SCAN": {"highest_filled": {"eV": -0.24, "share_near_the_defect": 0.33}, "lowest_empty": {"eV": 0.24, "share_near_the_defect": 0.43}, "cell_moment_muB": 1.0}}, "over_the_lowest_form_eV": {"r²SCAN": 0.69}}], "main_hops": [{"hop": 1, "between_forms": ["L", "F"], "atoms_that_move_A": [["H", 1.92], ["Si", 0.98]], "H_at_the_top": {"height_A": 1.4, "neighbours_A": {"Si": [1.53, 1.99]}, "next_atom_beyond_those_A": 2.92, "Voronoi_volume_A3": 22.4, "moment_muB": 0.06}, "levels": {"r²SCAN": {"highest_filled": {"eV": 0.55, "share_near_the_defect": 0.52}, "lowest_empty": {"eV": 1.03, "share_near_the_defect": 0.21}, "cell_moment_muB": 1.0}}, "top_over_its_two_ends_eV": {"r²SCAN": [0.16, 0.32]}, "top_over_the_lowest_form_eV": {"r²SCAN": 0.76}}, {"hop": 2, "between_forms": ["K", "H"], "atoms_that_move_A": [["H", 1.9]], "H_at_the_top": {"height_A": 0.71, "neighbours_A": {"Si": [1.52, 1.97]}, "next_atom_beyond_those_A": 2.61, "Voronoi_volume_A3": 18.9, "moment_muB": 0.06}, "levels": {"r²SCAN": {"highest_filled": {"eV": 0.49, "share_near_the_defect": 0.56}, "lowest_empty": {"eV": 1.0, "share_near_the_defect": 0.32}, "cell_moment_muB": 1.0}}, "top_over_its_two_ends_eV": {"r²SCAN": [0.25, 0.3]}, "top_over_the_lowest_form_eV": {"r²SCAN": 0.83}}, {"hop": 3, "between_forms": ["E", "F"], "atoms_that_move_A": [["H", 0.78]], "H_at_the_top": {"height_A": 1.32, "neighbours_A": {"Si": [2.06, 2.06, 2.06]}, "next_atom_beyond_those_A": 3.1, "Voronoi_volume_A3": 21.7, "moment_muB": 0.24}, "levels": {"r²SCAN": {"highest_filled": {"eV": -0.19, "share_near_the_defect": 0.42}, "lowest_empty": {"eV": 0.53, "share_near_the_defect": 0.45}, "cell_moment_muB": 1.0}, "HSE06": {"highest_filled": {"eV": -0.15, "share_near_the_defect": 0.43}, "lowest_empty": {"eV": 0.87, "share_near_the_defect": 0.46}, "cell_moment_muB": 1.0}}, "top_over_its_two_ends_eV": {"r²SCAN": [0.41, 0.41]}, "top_over_the_lowest_form_eV": {"r²SCAN": 0.85}}, {"hop": 4, "between_forms": ["L", "I"], "atoms_that_move_A": [["H", 1.91]], "H_at_the_top": {"height_A": 0.74, "neighbours_A": {"Si": [1.52, 1.96]}, "next_atom_beyond_those_A": 2.6, "Voronoi_volume_A3": 18.9, "moment_muB": 0.06}, "levels": {"r²SCAN": {"highest_filled": {"eV": 0.53, "share_near_the_defect": 0.57}, "lowest_empty": {"eV": 1.01, "share_near_the_defect": 0.27}, "cell_moment_muB": 1.0}, "HSE06": {"highest_filled": {"eV": 0.67, "share_near_the_defect": 0.59}, "lowest_empty": {"eV": 1.38, "share_near_the_defect": 0.27}, "cell_moment_muB": 1.0}}, "top_over_its_two_ends_eV": {"r²SCAN": [0.25, 0.32]}, "top_over_the_lowest_form_eV": {"r²SCAN": 0.85}}, {"hop": 5, "between_forms": ["D", "G"], "atoms_that_move_A": [["H", 2.09], ["Si", 0.85]], "H_at_the_top": {"height_A": 0.28, "neighbours_A": {"Si": [1.52]}, "next_atom_beyond_those_A": 2.08, "Voronoi_volume_A3": 19.1, "moment_muB": 0.07}, "levels": {"r²SCAN": {"highest_filled": {"eV": 0.5, "share_near_the_defect": 0.64}, "lowest_empty": {"eV": 1.02, "share_near_the_defect": 0.28}, "cell_moment_muB": 1.0}}, "top_over_its_two_ends_eV": {"r²SCAN": [0.78, 0.41]}, "top_over_the_lowest_form_eV": {"r²SCAN": 0.9}}, {"hop": 6, "between_forms": ["P", "O"], "atoms_that_move_A": [["H", 1.04]], "H_at_the_top": {"height_A": 1.18, "neighbours_A": {"Si": [2.07, 2.1]}, "next_atom_beyond_those_A": 2.52, "Voronoi_volume_A3": 14.7, "moment_muB": 0.21}, "levels": {"r²SCAN": {"highest_filled": {"eV": -0.28, "share_near_the_defect": 0.3}, "lowest_empty": {"eV": 0.25, "share_near_the_defect": 0.46}, "cell_moment_muB": 1.0}}, "top_over_its_two_ends_eV": {"r²SCAN": [0.22, 0.27]}, "top_over_the_lowest_form_eV": {"r²SCAN": 0.91}}, {"hop": 7, "between_forms": ["M", "N"], "atoms_that_move_A": [["H", 1.88]], "H_at_the_top": {"height_A": 1.17, "neighbours_A": {"Si": [1.54, 1.93]}, "next_atom_beyond_those_A": 2.75, "Voronoi_volume_A3": 19.2, "moment_muB": 0.07}, "levels": {"r²SCAN": {"highest_filled": {"eV": 0.43, "share_near_the_defect": 0.56}, "lowest_empty": {"eV": 1.02, "share_near_the_defect": 0.26}, "cell_moment_muB": 1.0}, "HSE06": {"highest_filled": {"eV": 0.55, "share_near_the_defect": 0.58}, "lowest_empty": {"eV": 1.39, "share_near_the_defect": 0.26}, "cell_moment_muB": 1.0}}, "top_over_its_two_ends_eV": {"r²SCAN": [0.39, 0.38]}, "top_over_the_lowest_form_eV": {"r²SCAN": 1.0}}, {"hop": 8, "between_forms": ["J", "O"], "atoms_that_move_A": [["H", 1.89]], "H_at_the_top": {"height_A": 0.32, "neighbours_A": {"Si": [1.59, 1.8]}, "next_atom_beyond_those_A": 2.5, "Voronoi_volume_A3": 14.8, "moment_muB": 0.07}, "levels": {"r²SCAN": {"highest_filled": {"eV": 0.72, "share_near_the_defect": 0.53}, "lowest_empty": {"eV": 1.03, "share_near_the_defect": 0.24}, "cell_moment_muB": 1.0}, "HSE06": {"highest_filled": {"eV": 0.91, "share_near_the_defect": 0.56}, "lowest_empty": {"eV": 1.41, "share_near_the_defect": 0.23}, "cell_moment_muB": 1.0}}, "top_over_its_two_ends_eV": {"r²SCAN": [0.5, 0.4]}, "top_over_the_lowest_form_eV": {"r²SCAN": 1.04}}], "lowest_route_along_[1-10]": {"hops_in_a_repeat": 6, "repeat_A": {"[1-10]": 7.7, "[11-1]": 0.0}, "highest_hop": 4, "migration_barrier_eV": {"r²SCAN": 0.85, "HSE06": 0.84, "DD-PBE0": 0.74, "PBEsol": 0.52}}, "lowest_route_along_[11-1]": {"hops_in_a_repeat": 13, "repeat_A": {"[1-10]": 3.85, "[11-1]": 9.43}, "highest_hop": 8, "migration_barrier_eV": {"r²SCAN": 1.04, "HSE06": 1.0, "DD-PBE0": 0.89, "PBEsol": 0.7}}}], "result": {"in the perfect crystal": {"migration_barrier_eV": {"r²SCAN": 0.39, "HSE06": 0.4, "DD-PBE0": 0.39, "PBEsol": 0.23}}, "along [1-10]": {"migration_barrier_eV": {"r²SCAN": 0.85, "HSE06": 0.84, "DD-PBE0": 0.74, "PBEsol": 0.52}}, "along [11-1]": {"migration_barrier_eV": {"r²SCAN": 1.04, "HSE06": 1.0, "DD-PBE0": 0.89, "PBEsol": 0.7}}, "segregation_energy_eV_negative_if_bound": {"r²SCAN": -0.72, "HSE06": -0.73, "DD-PBE0": -0.6, "PBEsol": -0.37}, "easiest_top_over_the_lowest_state_in_the_perfect_crystal_eV": {"r²SCAN": 0.14, "HSE06": 0.11, "DD-PBE0": 0.14, "PBEsol": 0.15}, "easiest_direction_less_the_perfect_crystal_eV": {"r²SCAN": 0.46, "HSE06": 0.44, "DD-PBE0": 0.36, "PBEsol": 0.29}, "agreement": "The methods agree on the sign. In r²SCAN, HSE06, DD-PBE0 and PBEsol the migration barrier is higher along the boundary. They span 0.17 eV, or 37% of the largest.", "with_the_segregation_energy_counted": {"about": "That difference plus the segregation energy is the change in the activation energy of the flux that this defect carries, while it's dilute and in equilibrium with the perfect crystal. A strongly bound one soon fills its sites, and then gains less. Another defect may carry more.", "easiest_direction_less_the_perfect_crystal_eV": {"r²SCAN": -0.25, "HSE06": -0.28, "DD-PBE0": -0.24, "PBEsol": -0.08}, "agreement": "The methods agree on the sign. In r²SCAN, HSE06, DD-PBE0 and PBEsol that flux has a lower activation energy along the boundary. They span 0.20 eV, or 71% of the largest."}, "log10_rates": {"about": "The common logarithm of (kT/h) exp(−E/kT), per second, with that migration barrier as E. The prefactor is assumed, and entropies and correlation are left out, so it may be off by a few powers of ten. It's for a defect that is already there.", "at_400_C": {"easiest direction": {"r²SCAN": 6.8, "HSE06": 6.9, "DD-PBE0": 7.6, "PBEsol": 9.3, "spread": 2.5}, "perfect crystal": {"r²SCAN": 10.2, "HSE06": 10.2, "DD-PBE0": 10.2, "PBEsol": 11.4, "spread": 1.2}}, "at_1000_C": {"easiest direction": {"r²SCAN": 10.1, "HSE06": 10.1, "DD-PBE0": 10.5, "PBEsol": 11.4, "spread": 1.3}, "perfect crystal": {"r²SCAN": 11.9, "HSE06": 11.8, "DD-PBE0": 11.9, "PBEsol": 12.5, "spread": 0.7}}}}, "structures": {"of": "H as an interstitial, at the boundary, relaxed in r²SCAN", "cell_A": [[11.549, 9.4297, 0.0], [-3.8497, 9.4297, 0.0], [0.0, 0.0, 31.8957]], "boundary_at_z_A": 15.95, "symbols": "Si Si Si Si Si Si Si Si Si Si Si Si Si Si Si Si Si Si Si Si Si Si Si Si Si Si Si Si Si Si Si Si Si Si Si Si Si Si Si Si Si Si Si Si Si Si Si Si Si Si Si Si Si Si Si Si Si Si Si Si Si Si Si Si Si Si Si Si Si Si Si Si Si Si Si Si Si Si Si Si Si Si Si Si Si Si Si Si Si Si Si Si Si Si Si Si Si Si Si Si Si Si Si Si Si Si Si Si Si Si Si Si Si Si Si Si Si Si Si Si Si Si Si Si Si Si Si Si Si Si Si Si Si Si Si Si Si Si Si Si Si Si Si Si Si Si Si Si Si Si Si Si Si Si Si Si Si Si Si Si Si Si Si Si Si Si Si Si Si Si Si Si Si Si Si Si Si Si Si Si Si Si Si Si Si Si Si Si Si Si Si Si Si Si Si Si Si Si Si Si Si Si Si Si Si Si Si Si Si Si Si Si Si Si Si Si Si Si Si Si Si Si Si Si H", "lowest_form_A": [[4.71, 0.81, 0.08], [1.07, 0.82, 0.08], [6.74, 2.03, 0.44], [2.89, 2.27, 0.5], [4.88, 6.32, 1.68], [8.6, 6.32, 1.68], [5.51, 8.61, 1.72], [7.97, 8.61, 1.73], [6.74, 3.99, 31.01], [2.89, 4.15, 31.02], [4.86, 5.39, 31.42], [8.62, 5.39, 31.42], [8.56, 10.24, 0.08], [4.92, 10.25, 0.08], [10.59, 11.46, 0.44], [6.74, 11.7, 0.5], [8.73, 15.75, 1.68], [12.44, 15.75, 1.68], [9.36, 18.04, 1.72], [11.82, 18.04, 1.73], [10.59, 13.42, 31.01], [6.74, 13.58, 31.02], [8.71, 14.82, 31.42], [12.47, 14.82, 31.42], [6.74, 2.99, 2.67], [2.89, 3.18, 2.69], [2.89, 5.58, 2.73], [6.74, 5.37, 2.78], [0.99, 2.33, 3.81], [4.79, 2.34, 3.82], [4.9, 9.41, 3.87], [8.58, 9.41, 3.88], [10.59, 8.64, 4.91], [2.89, 6.28, 4.97], [6.74, 6.22, 4.99], [6.73, 8.59, 5.09], [8.67, 3.12, 6.03], [4.81, 3.12, 6.03], [8.67, 5.47, 6.09], [4.8, 5.47, 6.1], [6.74, 2.35, 7.12], [2.88, 2.33, 7.13], [10.6, 9.41, 7.18], [6.73, 9.39, 7.29], [8.69, 8.61, 8.34], [8.67, 6.26, 8.32], [4.8, 6.26, 8.32], [4.78, 8.61, 8.36], [6.74, 3.13, 9.32], [2.88, 3.13, 9.33], [6.74, 5.5, 9.44], [2.88, 5.5, 9.45], [4.81, 2.31, 10.36], [0.97, 2.28, 10.4], [8.69, 9.4, 10.56], [4.78, 9.38, 10.6], [6.75, 6.31, 11.68], [2.86, 6.32, 11.69], [6.76, 8.67, 11.72], [10.58, 8.64, 11.77], [4.82, 3.2, 12.5], [8.64, 3.07, 12.56], [4.81, 5.52, 12.72], [8.64, 5.41, 12.72], [2.97, 2.44, 13.72], [6.67, 2.45, 13.71], [3.58, 0.14, 13.92], [6.05, 0.15, 13.92], [4.81, 5.44, 15.08], [8.65, 5.3, 15.06], [6.69, 4.04, 15.47], [2.94, 4.04, 15.48], [6.82, 8.6, 16.06], [10.54, 8.6, 16.07], [4.81, 7.38, 16.44], [8.68, 7.18, 16.4], [6.67, 3.11, 17.62], [2.96, 3.11, 17.63], [6.04, 0.82, 17.67], [3.59, 0.81, 17.68], [4.81, 6.42, 18.65], [8.66, 6.27, 18.61], [8.66, 3.86, 18.68], [4.82, 4.04, 18.74], [10.56, 7.09, 19.75], [6.77, 7.1, 19.77], [6.67, 0.02, 19.81], [2.98, 0.02, 19.84], [0.96, 0.79, 20.86], [8.66, 3.16, 20.92], [4.82, 3.2, 20.95], [4.83, 0.83, 21.04], [2.89, 6.31, 21.98], [6.75, 6.32, 21.99], [2.88, 3.96, 22.04], [6.75, 3.96, 22.05], [4.81, 7.09, 23.08], [8.68, 7.1, 23.09], [0.95, 0.02, 23.12], [4.84, 0.03, 23.24], [2.87, 0.82, 24.24], [2.88, 3.17, 24.26], [6.75, 3.18, 24.28], [6.76, 0.83, 24.34], [4.8, 6.3, 25.28], [8.68, 6.3, 25.29], [4.81, 3.93, 25.39], [8.68, 3.94, 25.4], [6.74, 7.12, 26.31], [10.59, 7.16, 26.36], [2.87, 0.03, 26.45], [6.75, 0.06, 26.61], [4.78, 3.13, 27.64], [8.7, 3.13, 27.64], [4.74, 0.77, 27.7], [1.04, 0.77, 27.73], [6.74, 6.23, 28.44], [2.89, 6.42, 28.55], [6.74, 3.91, 28.66], [2.89, 4.06, 28.68], [8.59, 7.0, 29.67], [4.89, 7.0, 29.67], [7.97, 9.28, 29.87], [5.51, 9.28, 29.88], [10.59, 12.42, 2.67], [6.74, 12.61, 2.69], [6.74, 15.01, 2.74], [10.59, 14.8, 2.77], [4.84, 11.76, 3.81], [8.64, 11.76, 3.82], [8.74, 18.84, 3.86], [12.43, 18.84, 3.88], [14.44, 18.07, 4.89], [6.74, 15.71, 4.98], [10.58, 15.65, 4.99], [10.58, 18.02, 5.07], [12.52, 12.55, 6.02], [8.66, 12.54, 6.04], [12.52, 14.9, 6.09], [8.66, 14.9, 6.1], [10.6, 11.77, 7.13], [6.74, 11.75, 7.14], [14.45, 18.84, 7.15], [10.58, 18.83, 7.27], [12.54, 18.04, 8.29], [12.52, 15.69, 8.31], [8.66, 15.68, 8.33], [8.65, 18.03, 8.37], [10.6, 12.56, 9.34], [6.73, 12.55, 9.35], [10.6, 14.92, 9.45], [6.74, 14.92, 9.45], [8.67, 11.74, 10.38], [4.8, 11.72, 10.4], [12.53, 18.83, 10.5], [8.68, 18.8, 10.62], [10.61, 15.72, 11.69], [6.73, 15.71, 11.7], [10.66, 18.09, 11.75], [14.37, 18.11, 11.77], [8.68, 12.55, 12.53], [12.54, 12.48, 12.58], [8.67, 14.89, 12.72], [12.53, 14.83, 12.73], [6.76, 11.89, 13.71], [10.58, 11.88, 13.73], [6.46, 9.57, 13.92], [10.42, 9.57, 13.94], [8.67, 14.85, 15.07], [12.52, 14.72, 15.07], [10.56, 13.47, 15.49], [6.77, 13.47, 15.48], [10.7, 18.04, 16.03], [14.34, 18.05, 16.04], [8.7, 16.79, 16.43], [12.52, 16.6, 16.45], [10.53, 12.54, 17.63], [6.81, 12.54, 17.63], [9.9, 10.25, 17.67], [7.44, 10.25, 17.68], [8.68, 15.85, 18.64], [12.52, 15.68, 18.64], [12.52, 13.28, 18.69], [8.67, 13.47, 18.73], [14.41, 16.52, 19.78], [10.63, 16.52, 19.79], [10.52, 9.45, 19.81], [6.83, 9.45, 19.84], [4.81, 10.23, 20.85], [12.52, 12.58, 20.93], [8.67, 12.63, 20.95], [8.68, 10.26, 21.03], [6.74, 15.74, 21.97], [10.6, 15.74, 22.0], [6.73, 13.39, 22.04], [10.6, 13.39, 22.06], [8.66, 16.52, 23.08], [12.53, 16.53, 23.1], [4.8, 9.45, 23.12], [8.69, 9.46, 23.24], [6.72, 10.25, 24.24], [6.74, 12.6, 24.26], [10.6, 12.61, 24.28], [10.62, 10.26, 24.34], [8.65, 15.73, 25.28], [12.53, 15.73, 25.3], [8.65, 13.36, 25.39], [12.52, 13.37, 25.41], [10.59, 16.55, 26.31], [14.44, 16.59, 26.36], [6.72, 9.46, 26.45], [10.6, 9.49, 26.61], [8.63, 12.56, 27.64], [12.55, 12.56, 27.65], [8.59, 10.2, 27.7], [4.89, 10.2, 27.73], [10.59, 15.66, 28.44], [6.74, 15.85, 28.55], [10.59, 13.34, 28.66], [6.74, 13.49, 28.68], [12.44, 16.42, 29.66], [8.74, 16.43, 29.67], [11.82, 18.71, 29.86], [9.36, 18.71, 29.88], [4.96, 9.51, 13.96]], "top_of_the_easiest_route_A": [[4.71, 0.81, 0.08], [1.07, 0.82, 0.08], [6.74, 2.03, 0.44], [2.89, 2.27, 0.5], [4.88, 6.32, 1.68], [8.6, 6.32, 1.68], [5.51, 8.61, 1.72], [7.97, 8.61, 1.73], [6.74, 3.99, 31.01], [2.89, 4.15, 31.02], [4.86, 5.39, 31.42], [8.62, 5.39, 31.42], [8.56, 10.24, 0.08], [4.92, 10.25, 0.08], [10.59, 11.46, 0.44], [6.74, 11.7, 0.5], [8.73, 15.75, 1.68], [12.44, 15.75, 1.68], [9.36, 18.04, 1.72], [11.82, 18.04, 1.73], [10.59, 13.42, 31.01], [6.74, 13.58, 31.02], [8.71, 14.82, 31.42], [12.47, 14.82, 31.42], [6.74, 2.99, 2.67], [2.89, 3.18, 2.69], [2.89, 5.57, 2.74], [6.74, 5.37, 2.77], [0.99, 2.33, 3.81], [4.79, 2.33, 3.82], [4.89, 9.4, 3.86], [8.58, 9.4, 3.89], [10.6, 8.63, 4.9], [2.89, 6.27, 4.98], [6.73, 6.21, 4.99], [6.72, 8.58, 5.08], [8.66, 3.11, 6.02], [4.81, 3.1, 6.04], [8.67, 5.46, 6.09], [4.8, 5.46, 6.1], [6.74, 2.33, 7.13], [2.88, 2.31, 7.14], [10.61, 9.4, 7.17], [6.72, 9.38, 7.28], [8.69, 8.59, 8.29], [8.67, 6.24, 8.31], [4.81, 6.23, 8.33], [4.79, 8.58, 8.39], [6.75, 3.11, 9.34], [2.87, 3.1, 9.34], [6.75, 5.48, 9.44], [2.88, 5.47, 9.45], [4.81, 2.29, 10.37], [0.97, 2.25, 10.42], [8.68, 9.38, 10.5], [4.81, 9.35, 10.66], [6.77, 6.27, 11.69], [2.86, 6.28, 11.69], [6.81, 8.64, 11.75], [10.52, 8.64, 11.78], [4.81, 3.16, 12.51], [8.66, 2.98, 12.59], [4.81, 5.49, 12.71], [8.66, 5.34, 12.73], [2.97, 2.39, 13.76], [6.66, 2.4, 13.72], [3.59, 0.1, 13.91], [6.05, 0.12, 13.92], [4.82, 5.41, 15.06], [8.66, 5.26, 15.07], [6.69, 4.0, 15.47], [2.92, 4.04, 15.49], [6.85, 8.6, 16.03], [10.48, 8.6, 16.03], [4.84, 7.36, 16.38], [8.66, 7.15, 16.44], [6.66, 3.08, 17.62], [2.86, 3.34, 17.71], [6.14, 0.75, 17.68], [3.74, 0.61, 17.58], [4.83, 6.44, 18.62], [8.65, 6.25, 18.64], [8.64, 3.85, 18.69], [4.82, 4.06, 18.74], [10.55, 7.1, 19.76], [6.77, 7.11, 19.78], [6.69, 0.01, 19.84], [2.95, 0.12, 19.8], [0.93, 0.85, 20.84], [8.66, 3.16, 20.93], [4.82, 3.22, 20.95], [4.84, 0.86, 21.01], [2.88, 6.32, 21.98], [6.74, 6.33, 22.0], [2.88, 3.97, 22.05], [6.75, 3.98, 22.06], [4.8, 7.1, 23.08], [8.67, 7.12, 23.09], [0.94, 0.05, 23.11], [4.83, 0.05, 23.22], [2.86, 0.83, 24.24], [2.88, 3.18, 24.26], [6.74, 3.2, 24.29], [6.76, 0.84, 24.34], [4.8, 6.31, 25.29], [8.68, 6.32, 25.29], [4.8, 3.94, 25.4], [8.67, 3.95, 25.41], [6.73, 7.13, 26.32], [10.59, 7.17, 26.36], [2.87, 0.04, 26.45], [6.74, 0.07, 26.6], [4.78, 3.14, 27.64], [8.69, 3.14, 27.64], [4.74, 0.77, 27.7], [1.03, 0.78, 27.73], [6.74, 6.24, 28.44], [2.89, 6.43, 28.54], [6.74, 3.92, 28.66], [2.89, 4.07, 28.68], [8.59, 7.0, 29.67], [4.89, 7.0, 29.67], [7.97, 9.29, 29.86], [5.51, 9.29, 29.87], [10.58, 12.42, 2.67], [6.74, 12.6, 2.69], [6.74, 15.0, 2.74], [10.59, 14.8, 2.77], [4.84, 11.76, 3.81], [8.64, 11.76, 3.82], [8.74, 18.83, 3.86], [12.43, 18.83, 3.89], [14.45, 18.06, 4.9], [6.74, 15.7, 4.98], [10.58, 15.64, 4.99], [10.57, 18.01, 5.08], [12.52, 12.54, 6.02], [8.66, 12.53, 6.04], [12.52, 14.89, 6.09], [8.65, 14.89, 6.1], [10.6, 11.76, 7.13], [6.73, 11.74, 7.14], [14.46, 18.82, 7.17], [10.57, 18.81, 7.28], [12.54, 18.02, 8.29], [12.52, 15.67, 8.31], [8.66, 15.66, 8.33], [8.64, 18.01, 8.39], [10.61, 12.54, 9.34], [6.72, 12.54, 9.34], [10.6, 14.9, 9.44], [6.73, 14.9, 9.45], [8.66, 11.72, 10.36], [4.81, 11.68, 10.41], [12.53, 18.81, 10.5], [8.66, 18.78, 10.66], [10.62, 15.7, 11.68], [6.7, 15.71, 11.69], [10.67, 18.07, 11.75], [14.37, 18.07, 11.78], [8.66, 12.6, 12.49], [12.52, 12.41, 12.61], [8.66, 14.92, 12.71], [12.51, 14.77, 12.72], [6.81, 11.84, 13.71], [10.51, 11.84, 13.72], [7.43, 9.55, 13.91], [9.89, 9.56, 13.92], [8.64, 14.83, 15.06], [12.51, 14.68, 15.05], [10.54, 13.45, 15.47], [6.77, 13.44, 15.47], [10.7, 17.9, 15.97], [14.36, 17.99, 16.01], [8.65, 16.78, 16.38], [12.54, 16.53, 16.42], [10.5, 12.55, 17.63], [6.79, 12.54, 17.63], [9.89, 10.25, 17.66], [7.43, 10.24, 17.68], [8.66, 15.88, 18.62], [12.47, 15.75, 18.66], [12.42, 13.39, 18.74], [8.65, 13.5, 18.73], [14.42, 16.52, 19.76], [10.58, 16.62, 19.77], [10.5, 9.46, 19.81], [6.83, 9.46, 19.84], [4.82, 10.23, 20.87], [12.48, 12.63, 20.95], [8.66, 12.65, 20.94], [8.68, 10.28, 21.04], [6.73, 15.76, 21.97], [10.58, 15.8, 21.98], [6.72, 13.4, 22.04], [10.58, 13.44, 22.06], [8.65, 16.55, 23.08], [12.52, 16.55, 23.08], [4.8, 9.46, 23.13], [8.68, 9.48, 23.23], [6.72, 10.26, 24.25], [6.73, 12.61, 24.26], [10.58, 12.64, 24.28], [10.61, 10.29, 24.34], [8.64, 15.75, 25.28], [12.52, 15.75, 25.29], [8.64, 13.38, 25.4], [12.52, 13.39, 25.4], [10.58, 16.56, 26.31], [14.44, 16.6, 26.36], [6.72, 9.47, 26.46], [10.6, 9.51, 26.6], [8.63, 12.57, 27.64], [12.54, 12.57, 27.64], [8.59, 10.21, 27.7], [4.88, 10.2, 27.73], [10.59, 15.67, 28.44], [6.74, 15.86, 28.55], [10.58, 13.35, 28.66], [6.74, 13.5, 28.68], [12.43, 16.43, 29.67], [8.74, 16.43, 29.67], [11.82, 18.72, 29.86], [9.36, 18.72, 29.87], [3.55, 1.82, 16.68]]}, "notes_on_the_results": {"doubts": ["For H as an interstitial, at the boundary: in PBEsol, its highest point along [1-10] has a filled level above the crystal's conduction edge, so the defect's own charge there may not be the cell's.", "For H as an interstitial, at the boundary: in PBEsol, its highest point along [11-1] has a filled level above the crystal's conduction edge, so the defect's own charge there may not be the cell's.", "For H as an interstitial, in the perfect crystal: in PBEsol, its lowest form has a filled level above the crystal's conduction edge, so the defect's own charge there may not be the cell's.", "For H as an interstitial, in the perfect crystal: in r²SCAN and PBEsol, its highest point in any direction has a filled level above the crystal's conduction edge, so the defect's own charge there may not be the cell's."]}, "run_times": ["search for forms and paths on the learned potential PET-MAD, 2 runs (225 atoms): 65 to 7,583 s each on 16 vCPUs (AMD EPYC 9755, Intel Xeon).", "r²SCAN relaxations of forms, paths and saddles in the DFT code, 56 runs (225 atoms): 28 to 349 s each on one H100.", "search for forms and paths on the learned potential PET-MAD, 24 runs (217 to 225 atoms): 5 to 2,523 s each on 8 vCPUs (AMD EPYC, AMD EPYC 9755, Intel Xeon).", "r²SCAN relaxations of forms, paths and saddles in the DFT code, 3 runs (217 to 225 atoms): 636 to 5,233 s each on 16 vCPUs (AMD EPYC, Intel Xeon 6975P-C).", "force constants on the learned potential PET-MAD, from which DFT's optimiser starts, 21 runs (225 atoms): 57 to 198 s each on 8 vCPUs (AMD EPYC, AMD EPYC 9755).", "r²SCAN single point, with a search for lower electronic states, in the DFT code, 25 runs (216 to 225 atoms): 17 to 47 s each on one H100.", "HSE06 stresses of the perfect crystal, for its lattice, in the DFT code (2 atoms): 7 s on 16 vCPUs (AMD EPYC).", "HSE06 single point, with a search for lower electronic states, in the DFT code, 7 runs (224 to 225 atoms): 45 to 79 s each on one H100.", "r²SCAN electronic permittivity of the perfect crystal (2 atoms): 3 s on 16 vCPUs (AMD EPYC).", "DD-PBE0 stresses of the perfect crystal, for its lattice, in the DFT code (2 atoms): 12 s on 16 vCPUs (AMD EPYC).", "DD-PBE0 single point, with a search for lower electronic states, in the DFT code, 7 runs (224 to 225 atoms): 58 to 90 s each on one H100.", "PBEsol stresses of the perfect crystal, for its lattice, in the DFT code (2 atoms): 3 s on 16 vCPUs (AMD EPYC).", "PBEsol single point, with a search for lower electronic states, in the DFT code, 6 runs (225 atoms): 20 to 35 s each on one H100.", "r²SCAN single point, with a search for lower electronic states, in the DFT code (224 atoms): 335 s on 16 vCPUs (Intel Xeon 6975P-C).", "PBEsol single point, with a search for lower electronic states, in the DFT code (224 atoms): 374 s on 16 vCPUs (AMD EPYC 9755).", "r²SCAN band edges of the perfect crystal (2 atoms): 3 s on 16 vCPUs (AMD EPYC).", "HSE06 band edges of the perfect crystal (2 atoms): 5 s on 16 vCPUs (AMD EPYC).", "DD-PBE0 band edges of the perfect crystal (2 atoms): 6 s on 16 vCPUs (AMD EPYC).", "PBEsol band edges of the perfect crystal (2 atoms): 3 s on 16 vCPUs (AMD EPYC).", "r²SCAN single point, with a search for lower electronic states, in the DFT code, 2 runs (217 atoms): 25 to 26 s each on one H200.", "HSE06 single point, with a search for lower electronic states, in the DFT code, 3 runs (216 to 217 atoms): 42 to 45 s each on one H200.", "DD-PBE0 single point, with a search for lower electronic states, in the DFT code, 3 runs (216 to 217 atoms): 49 to 53 s each on one H200.", "PBEsol single point, with a search for lower electronic states, in the DFT code, 3 runs (216 to 217 atoms): 14 to 22 s each on one H200."]}